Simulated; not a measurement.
{"formula": "Na2SeO4", "space_group": "Fddd", "property": "lattice thermal conductivity", "of": {"temperature_K": 600}, "method": {"name": "the phonons' Boltzmann equation with three-phonon, four-phonon and isotope scattering, and wave-like tunnelling between branches, on forces from r²SCAN", "program": "The DFT code, phono3py 4.13 and FourPhonon 1.3, with our own scripts for the force constants", "known_error": "In our tests near 300 K, some in PBEsol, crystals that were too anharmonic for this method or had imaginary modes came out at 0.3 to 4 times the measured value."}, "notes": ["Wavevectors q are in the reciprocal axes of the conventional cell.", "The remaining notes are on the crystal's structure and ground state.", "The gap in r²SCAN is typically 20 to 30% too narrow, by our tests."], "caution": "Some of these results are doubtful; see the notes after them.", "structure": {"origin_choice": 2, "cell": {"a": 6.091, "b": 10.09, "c": 12.549}, "sites": [["Na", "16f", 0.125, 0.4403, 0.125], ["Se", "8a", 0.125, 0.125, 0.125], ["O", "32h", 0.03, 0.2763, 0.4477]], "relaxed_in": "r²SCAN", "starting_structure": "a measured one from the Crystallography Open Database"}, "values": {"conductivity_W_per_m_K": null}, "ground_state": {"method": "r²SCAN", "program": "dft", "energy_above_hull_meV_per_atom": 0, "magnetic_order": "none"}, "notes_on_the_results": {"notes": ["The conductivity isn't settled, since the calculation gives its phonons a mean width of 14.8% of their frequencies, which is too wide for the method, whose limit is 8%. That width may be the method's error, since the crystal has stiff bonds, with phonons up to 925 cm⁻¹, and where such bonds swing, as in a molecular ion, this method can overstate four-phonon scattering. Without four-phonon scattering, whose calculated rates are unsure once they are so high, the mean width would be 6.1%. The fitted force constants give no imaginary phonon.", "The solution itself came to 1.08 W/(m K), as a mean over directions. That and the figures below may be far off, and count as no values. In our tests, crystals that were too anharmonic mostly came out at 0.4 to 0.9 times their measured conductivities, but CuI at 4 times. The force constants were fitted to the forces in 100 randomly displaced supercells, with Born charges found by perturbation theory with r²SCAN.", "By direction, the solution came to 0.97 W/(m K) along a, 1.04 along b and 1.23 along c.", "The heat capacity is 2.76 MJ/(m³ K). In displacements as large as classical thermal motion's, the cubic forces are 23% of the harmonic ones. The strongest bonds set that figure, which says little of a loosely held atom. Over all the modes, most of which carry little heat, the phonons' widths are on average 14.8% of their frequencies, and would be 6.1% without four-phonon scattering. Four-phonon collisions make 32% of the scattering of those that carry the heat.", "Half of the heat is carried by phonons below 55 cm⁻¹, and nine tenths below 182, in a spectrum that reaches 925 and whose widest gap runs from 466 to 844. Half is carried by free paths of over 4.2 nm, in modes that hold 0.86% of the heat capacity. Half is carried by phonons that are faster than 2.4 km/s, and half by those that live longer than 1.6 ps. These medians follow whichever modes still carry the heat, so more scattering can raise them.", "By frequency, in steps of 50 cm⁻¹ from zero, the shares of the heat are 41, 41, 6, 3, 2, 0, 0, 1 and 3%, with 2% above 450. By branch, counted from the lowest at each wavevector, the first 6 carry 27, 26, 23, 3, 3 and 1%, and the other 36 together 17%.", "These are the 8 modes with the largest shares of the heat on this mesh of 540 wavevectors, each with its number of equivalent wavevectors, its frequency, speed and lifetime, and their joint share: branch 3 at q = (0, 1/5, 0), ×2, 30 cm⁻¹, 4.4 km/s, 6.2 ps, 2.6%; branch 3 at q = (0, 1/5, 1/3), ×4, 54 cm⁻¹, 5.2 km/s, 2.0 ps, 2.5%; branch 1 at q = (1/9, 0, 0), ×2, 16 cm⁻¹, 2.5 km/s, 21 ps, 2.5%; branch 3 at q = (1/9, 1/5, 1/3), ×8, 58 cm⁻¹, 4.4 km/s, 1.6 ps, 2.4%; branch 2 at q = (0, 1/5, 1/3), ×4, 33 cm⁻¹, 3.5 km/s, 3.8 ps, 2.3%; branch 3 at q = (0, 0, 1/3), ×2, 51 cm⁻¹, 5.5 km/s, 2.3 ps, 2.3%; branch 2 at q = (1/9, 0, 0), ×2, 16 cm⁻¹, 2.6 km/s, 17 ps, 2.2%; branch 1 at q = (1/9, 1/5, 0), ×4, 21 cm⁻¹, 2.3 km/s, 10 ps, 2.1%. The modes nearest Γ also stand for the longer waves that the mesh misses, so their shares, and those of the lowest frequencies, depend on the mesh. The four-phonon rates are sampled at random, so the lifetime and share of a mode that is scattered mostly that way can be far off.", "It would be 42% higher without four-phonon scattering, the same with one isotope of each element, and 1% higher by relaxation times. Tunnelling between modes gives 47% of it, or 0.50 W/(m K), which is left out of the shares of the heat above. Our own correction for the longest sound waves, which phono3py's mesh samples poorly, gives 7% of the conductivity. In grains of 100 nm, whose walls scatter every phonon, it is 1.03 W/(m K), or 95% as much. That includes 0.51 W/(m K) of tunnelling, which was calculated again with the walls' scattering added to the modes' widths. Of the heat in those grains, tunnelling aside, half is carried below 57 cm⁻¹ and nine tenths below 194, and the lowest three branches carry 74%. With tunnelling, the conductivity within such a grain is 0.91 W/(m K) along a, 0.99 along b and 1.19 along c. Tunnelling isn't calculated again for the mean values without four-phonon scattering and with one isotope of each element, but is held at 0.50 W/(m K).", "By the fitted force constants, the lowest optical mode at Γ is 77 cm⁻¹, moving the atoms mostly along a, with 37% of its kinetic energy on Se, 34% on O and 29% on Na; and the lowest mode of the waves that double the cell, at the zone-boundary point q = (0, 0, 1), is 50 cm⁻¹, moving the atoms mostly along b, with 39% of its kinetic energy on Se, 32% on O and 29% on Na. A mode can be low because its atoms are heavy, so these shares needn't show which atom is held most loosely.", "At 600 K its phonons are strongly damped. Heat then also shifts their frequencies, which is left out, and can change the value by a third or more. The widths and the four-phonon share may be too high, and the conductivity too low, since the crystal has stiff bonds, with phonons up to 925 cm⁻¹, and where such bonds swing, as in a molecular ion, this method can overstate four-phonon scattering.", "A separate calculation of its harmonic spectrum, by frozen waves, found no imaginary mode at its own wavevectors.", "The remaining notes are on the crystal's structure and ground state.", "Learned potentials relaxed some other structures of this formula and put them higher, and DFT didn't calculate them, so one may still be lower."]}, "run_times": {"this_property": ["Drawing of randomly displaced supercells: 1 s on 4 vCPUs (AMD EPYC).", "r²SCAN single point, 76 runs: from 9 s (56 atoms, 2×2×2 k-mesh) to 26 s (70 atoms, 6 k-points) on 16 vCPUs (AMD EPYC), summing to 17 min.", "r²SCAN single point, 28 runs: from 10 s (42 atoms, 4 k-points) to 24 s (42 atoms, 2×2×2 k-mesh) on 4 vCPUs (AMD EPYC), summing to 7.7 min.", "r²SCAN DFPT permittivity and Born charges with their ground state (14 atoms, 48 k-points, further k-points of its own for the field's response): 10 s on 16 vCPUs (AMD EPYC).", "phono3py and FourPhonon, phonon Boltzmann transport with three-phonon scattering and randomly sampled four-phonon processes, after a fit of force constants to given forces (14 atoms, 540 three-phonon q-points): 5.8 min on 16 vCPUs (AMD EPYC).", "Together these used 6.6 vCPU-hours."]}}